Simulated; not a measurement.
{"formula": "InTa4Te4Se4", "space_group": "F-43m", "property": "magnetic moments under pressure", "method": {"name": "r²SCAN+rVV10, from cells of slightly less and more volume with the shape and atoms relaxed, at 0 K", "program": "dft", "known_error": "In our tests of r²SCAN on three strongly magnetic metals, the net moment's fall with pressure was within 12% of the measured one in two of them, but three times too small in YFe₂, and in 29 crystals whose d ln m/d ln V was 1 or more, another meta-GGA found no magnetic order in half, and typically differed by a factor of two in the rest."}, "notes": ["The values leave out spin–orbit coupling."], "caution": "Some of these results are doubtful; see the notes after them.", "structure": {"cell": {"a": 11.053}, "sites": [["In", "4a", 0, 0, 0], ["Ta", "16e", 0.4031, 0.4031, 0.4031], ["Te", "16e", 0.1403, 0.1403, 0.1403], ["Se", "16e", 0.6292, 0.6292, 0.6292]], "relaxed_in": "r²SCAN+rVV10", "starting_structure": "a guess, made by putting other elements into another crystal's structure, and relaxing or resizing it with learned potentials"}, "values": {"log_moment_slope_with_log_volume": 0.78, "hydrostatic_bulk_modulus_GPa": 62.9}, "ground_state": {"method": "r²SCAN+rVV10", "program": "dft", "energy_above_hull_meV_per_atom": 18, "magnetic_order": "ferromagnetic", "kind_of_order_is_decided_in_this_method": false}, "notes_on_the_results": {"notes": ["With 2% less and more volume (steps of 0.02 in ln V), and the shape and atoms relaxed, in the same magnetic order, the pressure changes by +1.33 and −1.19 GPa, which is a bulk modulus of 62.9 GPa.", "The integral of the spin density's size, which is 0.09 μB per atom, changes by −1.83% when squeezed and by +1.30% when stretched, so d ln m/d ln V is 0.78. The net moment changes by −0.012 and +0.006 μB per formula unit.", "A small strain leads to a lower energy, so the structure may be unstable, and these results are for it with its symmetry kept.", "The remaining notes are on the crystal's structure and ground state.", "The magnetic order is undecided, since a rougher run with opposed spins, which are slight within the atomic spheres, ended near or below parallel spins and wasn't followed up. DFT often gives a metal weak moments that the real one lacks, so this one's may not be real.", "The ground state's Fermi level lies about 0.2 eV above a gap of about 0.5 eV, with 1 electron between them for every 13 atoms.", "Spin–orbit coupling takes the ground state's density of states at the Fermi level from 0.75 to 0.46 per eV per atom. So large a change may come from a sharp peak, and is then unreliable."]}, "run_times": {"this_property": ["r²SCAN+rVV10 relaxation in a fixed cell, 3 runs (13 atoms, 7×7×7 k-mesh, spin-polarised): from 33 s (3 steps) to 52 s (4 steps) on 16 vCPUs (AMD EPYC), summing to 2.1 min."]}}